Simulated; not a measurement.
{"material": "amorphous C₈₀Si₂₀ at 2.629 g/cm³", "nominal_atomic_percent": {"C": 80.0, "Si": 20.0}, "how_its_cells_were_made": "Learned potentials (NEPs) cooled 6 melts of about 100 atoms (starting temperature 4300 to 4700 K) at 37 to 160 K/ps, at the stated density. Of several coolings of each, the amorphous one of lowest energy was annealed by the learned potential PET-MAD. The amorphous ones were 5 from NEP89. VASP, in r²SCAN+rVV10 without spin, then relaxed each glass's atoms at 0 K. Springs hindered gas molecules from forming while it was hot. The density is an input. So fast a quench leaves far more dangling bonds than a real film has, and the composition may really crystallise or unmix.", "remarks": ["Some of these results are doubtful; see the notes after them."], "cell": "Number 2 of 5. One cell's values scatter about the glass's.", "atoms_in_the_cell": {"C": 80, "Si": 20}, "structure": {"method": "A learned potential's quench, last relaxed in r²SCAN+rVV10 by our DFT code.", "cubic_cell_side_angstrom": 9.871, "positions_angstrom": {"C": [[1.26, 3.22, 1.82], [1.91, 5.01, 6.4], [8.74, 7.68, 6.21], [2.36, 5.38, 8.76], [6.38, 4.74, 2.21], [9.84, 9.69, 4.6], [7.64, 2.92, 0.85], [6.46, 8.53, 2.03], [6.0, 6.33, 8.36], [4.06, 6.97, 4.08], [4.27, 8.43, 4.16], [9.79, 8.33, 4.21], [6.81, 9.49, 0.91], [3.42, 8.66, 6.98], [3.58, 8.96, 1.22], [2.4, 2.29, 3.78], [3.47, 7.45, 0.71], [9.56, 0.56, 3.35], [3.28, 9.86, 6.1], [4.2, 8.61, 8.13], [8.74, 4.97, 5.23], [4.35, 4.82, 3.1], [2.18, 5.15, 4.11], [9.19, 2.56, 0.62], [1.38, 3.82, 0.49], [2.68, 7.42, 6.94], [7.08, 7.09, 7.91], [2.52, 3.24, 2.61], [0.03, 7.37, 9.57], [2.95, 6.32, 4.72], [0.96, 8.27, 9.08], [0.05, 2.62, 1.98], [9.58, 5.95, 4.65], [0.25, 9.48, 2.16], [6.83, 7.19, 1.91], [6.7, 4.52, 6.82], [8.12, 1.07, 3.13], [0.46, 3.74, 8.14], [7.8, 6.78, 0.93], [5.34, 1.19, 2.75], [2.45, 6.41, 6.06], [7.37, 4.34, 1.35], [9.01, 8.99, 6.65], [9.28, 5.06, 0.08], [0.04, 3.7, 9.68], [2.46, 0.95, 3.32], [2.08, 4.19, 5.27], [6.3, 3.24, 6.2], [6.13, 6.13, 2.6], [5.22, 3.98, 2.53], [0.37, 6.01, 0.01], [7.0, 2.68, 5.17], [0.42, 8.14, 2.9], [9.33, 2.06, 3.26], [4.78, 4.21, 8.43], [9.39, 7.29, 5.03], [1.08, 6.89, 2.75], [2.91, 4.68, 2.92], [1.43, 4.69, 7.73], [9.17, 1.16, 9.63], [8.08, 5.41, 0.74], [0.85, 5.87, 3.73], [1.69, 5.31, 0.24], [0.03, 0.03, 6.0], [4.47, 2.21, 0.1], [5.27, 2.83, 8.83], [7.77, 5.38, 6.24], [8.28, 1.51, 8.39], [0.78, 0.94, 6.96], [4.9, 6.13, 3.32], [7.43, 8.29, 8.74], [2.19, 1.0, 9.67], [8.5, 7.78, 0.02], [2.31, 2.79, 5.1], [5.88, 0.28, 7.2], [7.86, 6.71, 6.8], [3.47, 4.39, 8.7], [5.81, 5.06, 7.82], [5.26, 9.58, 8.46], [6.22, 8.84, 9.5]], "Si": [[5.07, 2.07, 7.1], [2.58, 1.63, 6.57], [7.7, 9.8, 7.64], [6.9, 1.3, 1.7], [5.16, 9.58, 5.53], [4.38, 2.53, 1.94], [9.52, 2.42, 7.1], [2.72, 2.8, 9.47], [4.99, 7.4, 9.5], [6.51, 1.18, 4.23], [8.79, 3.11, 4.91], [0.81, 0.27, 8.76], [8.72, 9.49, 0.83], [2.74, 9.45, 4.43], [3.94, 0.42, 9.71], [2.02, 0.23, 1.62], [7.07, 2.72, 9.0], [4.88, 9.22, 2.58], [2.52, 7.3, 8.76], [2.47, 6.2, 1.67]]}}, "density": {"method": "It's an input.", "g_per_cm3": 2.63}, "pressure": {"method": "The static pressure at that density, in r²SCAN+rVV10 by our DFT code.", "known_error": "It was within 1.5 GPa of VASP's in 19 films. It depends on the quench, and isn't a prediction of a deposited film's stress.", "gpa": 0.8}, "thermal_conductivity": {"method": "Calculated by the harmonic theory of Allen and Feldman, in r²SCAN+rVV10 without spin, by our plane-wave PAW DFT code. That relaxed the cell's atoms again at its volume, to 0.003 eV/Å, and found its force constants by perturbation theory, at 500 eV and the k-point (¼, ¼, ¼). They were interpolated to 4×4×4 wavevectors. The long-ranged forces of the Born charges are left out in this cell, where the filled and empty levels at that k-point, which may be a defect's, lie within 0.5 eV, and the levels there are smeared by 0.05 eV. A mode's diffusivity sums its couplings to the others by the heat flux, and we gave that sum's delta function a Gaussian's standard deviation of 2.3 meV, which is four spacings of the lower half of the modes. The modes have Bose–Einstein statistics, and the structure is frozen at every temperature. Anharmonicity, the long free paths of sound waves, any electrons' heat and a film's interfaces are left out.", "known_error": "It failed its check, and can read far too low. For 17 films of silicon nitride, silicon and carbon at room temperature, it gave a median 0.7 of the measured value, and 0.4 to 1.0 for eight in ten. It told them apart no better than one constant does. Hydrogenated silicon came out at a third of the measured value, and a bulk diamond-like carbon at under a tenth. Three carbon films read 0.8 to 1.5 at room temperature, and 0.4 to 0.9 at 100 K.", "cautions": ["Some of these results are doubtful; see the notes after them."], "at_300_k_w_per_m_k": 1.38, "along_x_y_and_z_at_300_k_w_per_m_k": [1.31, 1.58, 1.25], "by_temperature_w_per_m_k": {"100 K": 0.443, "150 K": 0.759, "200 K": 1.02, "250 K": 1.22, "300 K": 1.38, "400 K": 1.59, "500 K": 1.72, "600 K": 1.8}, "notes_on_the_results": {"cautions": ["In this cell, halving or doubling the Gaussian changes the value at 100 K by 14%."]}}, "notes_on_the_results": {"remarks": ["1 of the 6 melts ended with crystallites or stacked layers, and is left out."]}, "run_times": ["r²SCAN+rVV10 relaxation, perturbation theory and Allen–Feldman sums in our DFT code (100 atoms): 378 s on 16 vCPUs (AMD EPYC)."]}